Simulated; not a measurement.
{"formula": "CuAmOS", "space_group": "P4/nmm", "property": "electric field gradients and quadrupole couplings", "method": {"name": "r²SCAN", "program": "dft", "known_error": "In our tests on 74 crystals, none a known magnet or with a U, 83 quadrupole couplings lay typically 10% from the measured ones, but small ones can be far off, and in four salts with nearly degenerate d orbitals Fe's Mössbauer splittings were mostly 1.6 to 3 times too large."}, "notes": ["The gradients are for atoms at rest. Vzz is the tensor's principal value of largest size. A coupling is the size of eQVzz/h, for the isotope's tabulated quadrupole moment Q (Stone, IAEA, INDC(NDS)-0833, 2021).", "Spin–orbit coupling is left out, which can move the gradients at and beside Am. In our tests it moved some heavy elements' by next to nothing, and Bi's in Bi₂Se₃ by over half.", "The gradients are those of the magnetic state, whose order, uneven filling of the orbitals or slight distortion can give a site a gradient or an asymmetry that the structure's symmetry forbids. Where it makes a site's atoms differ, the largest is given. An NQR line leaves out the hyperfine field of that order, which would split it.", "The remaining notes are on the crystal's structure and ground state.", "Nearly all the compounds of Am from which the hull is built are copies of like elements' compounds, so a missing competing phase is likelier than usual.", "A partly filled 5f shell has several states in r²SCAN, and a calculation can end in one that is up to 0.1 eV per atom above the lowest, with another gap and another ranking of the magnetic orders. In our tests against measurement, r²SCAN bound trivalent americium too weakly, by about 0.8 eV for each Am atom, and tetravalent by 0.4. So it can make americium divalent where it really isn't.", "The ground state's moments on americium are the spins alone, without the orbital moments that spin–orbit coupling brings. In trivalent americium, the usual kind, the orbital moment cancels the spin, so americium may really have no moment.", "r²SCAN puts the filled 5f levels of americium too high and the empty ones too low, which can close a gap, and then makes its magnetic order unreliable.", "r²SCAN can give a metal moments that are too large, or that the real one lacks, and can choose the wrong order."], "caution": "Some of these results are doubtful; see the notes after them.", "values": {"sites": {"Cu": {"Vzz_1e21_V_per_m2": 0.59, "asymmetry": 0.0, "Vzz_axis": "along c", "isotope": "63Cu", "quadrupole_coupling_size_MHz": 3.15, "highest_NQR_line_MHz": 1.57}, "Am": {"Vzz_1e21_V_per_m2": null}, "O": {"Vzz_1e21_V_per_m2": -0.14, "asymmetry": 0.0, "isotope": "17O", "quadrupole_coupling_size_MHz": 0.086, "highest_NQR_line_MHz": 0.026}, "S": {"Vzz_1e21_V_per_m2": -1.08, "asymmetry": 0.0, "isotope": "33S", "quadrupole_coupling_size_MHz": 1.8, "highest_NQR_line_MHz": 0.902}}}, "structure": {"origin_choice": 2, "cell": {"a": 3.868, "c": 8.476}, "sites": [["Cu", "2a", 0.75, 0.25, 0], ["Am", "2c", 0.25, 0.25, 0.3519], ["O", "2b", 0.75, 0.25, 0.5], ["S", "2c", 0.25, 0.25, 0.8349]], "relaxed_in": "r²SCAN", "starting_structure": "a guess, made by putting other elements into another crystal's structure, with its cell estimated from like compounds, by learned potentials and a fit to DFT's volumes"}, "ground_state": {"method": "r²SCAN", "program": "dft", "energy_above_hull_meV_per_atom": 2, "magnetic_order": "ferromagnetic"}, "notes_on_the_results": {"notes": ["In 10²¹ V/m², Vzz comes out as +20.3 (asymmetry 0.00) at Am. That isn't given as a value, since the f shell may be partly filled, and this calculation can't be relied on for which of its orbitals are filled.", "By Löwdin's projections, Cu's d orbitals hold 9.80 electrons, and dxy + dx²−y² − (dxz + dyz)/2 − dz² is +0.01, with z along the axis of Vzz. These counts move charge from anions to cations, so they compare only between sites with like neighbours, and to about 0.03 electron. A positive imbalance makes Vzz more positive, but uneven p orbitals, which aren't counted, often outweigh it.", "At O and S, a coarser mesh of k-points may change the gradient by up to a quarter, or by 0.04 × 10²¹ V/m² where it is small.", "The remaining notes are on the crystal's structure and ground state.", "Spin–orbit coupling takes the ground state's density of states at the Fermi level from 0.41 to 0.63 per eV per atom. So large a change may come from a sharp peak, and is then unreliable."]}, "run_times": {"this_property": ["r²SCAN single point with electric field gradients, 2 runs (8 atoms, spin-polarised): 37 s (1,440 k-points) and 53 s (3,072 k-points) on 16 vCPUs (Intel Xeon).", "r²SCAN single point (8 atoms, 648 k-points, spin-polarised): 89 s on 4 vCPUs (Intel Xeon).", "Together these used 30 vCPU-minutes."]}}